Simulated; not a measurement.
{"formula": "YRhPt2", "space_group": "P4/mmm", "property": "optical response and colour of a metal", "method": {"name": "r²SCAN", "program": "dft", "known_error": "In our tests on 21 metals, its reflectance near 633 nm missed the measured one by 4 percentage points in the median, but by 19 to 28 in copper, TiN and AuAl₂, and in an earlier test by 38 in VN."}, "notes": ["The spectrum is that of independent particles, without local fields or spin–orbit coupling. The free electrons' damping isn't calculated, but taken as 0.1 eV. The transitions between bands are smeared by 0.1 eV, and their lifetimes, which would smooth peaks and dips, are left out.", "A reflectance is a flat surface's at normal incidence, and the colour is that of its mirror reflection in daylight. They and ε are means over polarisations. The film is free-standing and has that mean ε, and the sunlight is AM1.5G. The sphere is far smaller than the wavelength, and a value for a range is a mean over photon energy. The dip is the lowest clear local minimum from 390 to 750 nm, and its place is only rough.", "The lowest plasmon is taken as the first energy at which ε₁ rises through zero with an ε₂ under 2, or under 5 if that zero is sharp. The strongest peak of energy loss can lie far higher. Over 8 eV ε₁ often grazes zero, so the plasmon can be many eV wide, and another zero could have counted. Its energy hasn't been tested against measurement."], "values": {"unscreened_plasma_energy_of_free_electrons_eV": 5.59, "least_unscreened_plasma_energy_over_polarisations_eV": 5.49, "polarisation_of_plasmon_and_onset": "none, as they are those of the mean ε", "lowest_plasmon_eV": 13.01, "interband_onset_eV": null, "reflectance_percent": {"450 nm": 56, "550 nm": 45, "633 nm": 54, "650 nm": 57}, "permittivity_at_633_nm": {"ε1": -3.5, "ε2": 15}, "dip_in_reflectance": {"wavelength_nm": 570, "reflectance_percent": 42}, "interband_ε2": {"0.5 eV": 24, "0.75 eV": 32, "1 eV": 29, "1.25 eV": 33, "1.5 eV": 33, "2 eV": 14, "3 eV": 15, "5 eV": 12}, "plasmonic_quality_−ε1/ε2_at_633_nm": 0.23, "colour_CIELAB": {"L*": 75, "a*": 2, "b*": -7, "C*": 8}, "sunlight_absorbed_by_an_opaque_piece_percent": 40, "daylight_through_a_10_nm_film_percent": 26, "width_of_hyperbolic_range_eV": 0.0, "absorption_of_a_small_sphere_in_water_um2_per_um3": {"400 to 700 nm": 14, "700 to 1350 nm": 4.6}, "mean_interband_ε2_from_800_to_2500_nm": 31}, "structure": {"cell": {"a": 4.037, "c": 4.129}, "sites": [["Y", "1a", 0, 0, 0], ["Rh", "1c", 0.5, 0.5, 0], ["Pt", "2e", 0, 0.5, 0.5]], "relaxed_in": "r²SCAN", "starting_structure": "a calculated one from the Alexandria database"}, "ground_state": {"method": "r²SCAN", "program": "dft", "energy_above_hull_meV_per_atom": 29, "magnetic_order": "none"}, "notes_on_the_results": {"notes": ["The free electrons' plasma energy is 5.59 eV (5.6 across c and 5.5 along c). The mean ε₁ first rises through zero at 2.06 eV, but with an ε₂ of 13 that is too damped to count as a plasmon. The lowest zero that is sharp, or has little loss, is the plasmon at 13.01 eV.", "Up to 8 eV, the mean ε₂ of the transitions between bands has local peaks of 34 at 1.4 eV and 25 at 2.5 eV. It is already over 1 at 0.3 eV, the lowest energy that is looked at, so no onset is given. A clear window, in which it stays under 1 just above the plasmon, is looked for only where the plasmon lies under 5 eV.", "At 633 nm, depending on the polarisation, it reflects 56% across c and 50% along c, a contrast of 6 points.", "Between 0.5 and 5 eV, a small sphere of it in water absorbs with its most prominent peak at 2.03 eV, where its cross-section for each volume is 15 μm² per μm³ and ε is 1.1 + 10i for the polarisation that absorbs most. By 5 eV that cross-section has risen further, to 45. The sphere's plasmon needs ε₁ near −3.5 and a small ε₂.", "From 4.18 eV to 4.88 eV, ε₁ is negative for one polarisation and positive for another, and that is the widest of several such stretches. But to count as hyperbolic it has to be larger in size than ε₂ in both, and no such range is 0.05 eV wide. Within that stretch it comes nearest at 4.72 eV, where ε is −2.8 + 11i across c and 2.9 + 11i along c."]}, "run_times": {"this_property": ["r²SCAN single point with independent-particle optics (4 atoms, 864 k-points, 74 bands, k·p interpolation between the k-points): 47 s on 4 vCPUs (AMD EPYC)."]}}